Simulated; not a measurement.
{"material": "amorphous Sc₁O₁.₂₉N₀.₁₄ on GaN", "family": "amorphous insulators on GaN and silicon carbide", "design": {"channel": "GaN", "host": "Sc", "guest": null, "share": 0.1, "nitrogen": 0.1}, "what": "one periodic stack of amorphous Sc₁O₁.₂₉N₀.₁₄ and GaN(0001), with two interfaces", "formula": "Ga120Sc47H18N127O69", "method": "Quenched from the melt with the learned potential PET-MAD, and partly relaxed in r²SCAN with the channel's inner planes held. The barriers use this stack's line-up, HSE06 edges for the channel, and dielectric-dependent PBE0 edges for the vibrating glass. The channel is two mirrored halves, whose backs are capped with hydrogen and face each other across a gap.", "check_against_measurements": {"summary": "Barriers for holes were compared with 18 photoemission values from three groups, mostly of simple oxides on GaN. A change of insulator within one group's values was 0.63 eV off, against 1.03 eV for predicting no change, but among the metal oxides alone it was hardly better than predicting no change. Barriers for electrons failed the same check (1.6 eV off, no better than no change), and oxynitrides, the interface's own dipole and the other properties are unchecked.", "properties": {"barrier for holes": {"bar": "missed, with an error in a change of 0.63 eV, where 0.5 was allowed and predicting no change gives 1.03", "least_change_taken_as_resolved": "0.65 eV"}}, "failed": {"barrier for electrons": "an error in a change of 1.63 eV, against a bar of 0.50 and 1.60 for predicting no change"}}, "known_limit": "Against 12 measured cases on GaN and SiC, ten of this method's conduction edges were within about 0.8 eV, as often high as low. MgO's was about 3 eV too low, and that of an oxide of Al and Ti 1.5 eV too high. So a change in the barrier for electrons between insulators was no better than predicting none.", "caveats": ["By our own rule, a cell is partly crystallised if its cations' strongest Bragg peak is over half a perfect crystal's. Glassy ones have 0.15 to 0.4 of it, and some lie between.", "The hybrid's gaps of these glasses can miss those of real films by about 2 eV either way. Silica's is 9.9 eV against a measured 8.9 (Afanas'ev and Stesmans, 2000), and MgO's barriers on GaN are 2.3 eV for holes and 0.1 for electrons, against a measured 1.2 and 2.8 (Supardan and colleagues, 2019)."], "quench_ps": 13.8, "partly_crystallised": false, "strongest_bragg_peak_of_the_cations": 0.43, "barriers_ev": {"electrons": 1.236, "holes": 0.665}, "r2scan_gap_at_one_k_point_ev": 2.042, "largest_force_left_ev_angstrom": 0.106, "structure_from_learned_potential": {"lattice_angstrom": [[9.567, 5.524, 0.0], [-9.567, 5.524, 0.0], [0.0, 0.0, 46.883]], "sites_fractional": [["Ga", 0.0037, 0.5017, 0.6006], ["Ga", 0.1701, 0.8333, 0.5974], ["Ga", 0.0008, 0.9997, 0.5976], ["Ga", 0.1664, 0.3327, 0.5968], ["Ga", 0.3366, 0.6711, 0.5987], ["Ga", 0.3378, 0.1688, 0.5992], ["Ga", 0.5036, 0.4997, 0.5971], ["Ga", 0.6704, 0.8353, 0.5993], ["Ga", 0.5063, 0.0026, 0.5985], ["Ga", 0.6696, 0.3336, 0.6], ["Ga", 0.8365, 0.665, 0.5983], ["Ga", 0.8356, 0.1662, 0.6007], ["N", 0.167, 0.6654, 0.5848], ["N", 0.3365, 0.0011, 0.5847], ["N", 0.1687, 0.1666, 0.5847], ["N", 0.3353, 0.5005, 0.585], ["N", 0.5037, 0.8346, 0.5841], ["N", 0.5045, 0.3338, 0.5847], ["N", 0.6696, 0.6673, 0.5845], ["N", 0.8364, 0.0029, 0.5849], ["N", 0.6731, 0.1703, 0.5852], ["N", 0.8365, 0.4975, 0.5852], ["N", 0.003, 0.8343, 0.5845], ["N", 0.9998, 0.3338, 0.5857], ["Ga", 0.1664, 0.666, 0.5432], ["Ga", 0.334, 0.0003, 0.5432], ["Ga", 0.1671, 0.1662, 0.543], ["Ga", 0.3338, 0.5004, 0.5431], ["Ga", 0.5006, 0.8336, 0.5431], ["Ga", 0.5011, 0.3332, 0.5431], ["Ga", 0.6672, 0.6672, 0.5431], ["Ga", 0.8333, 0.0006, 0.5433], ["Ga", 0.6679, 0.1673, 0.5436], ["Ga", 0.8336, 0.4989, 0.5436], ["Ga", 0.0002, 0.8332, 0.543], ["Ga", 0.999, 0.3334, 0.5436], ["N", 0.0, 0.5, 0.5294], ["N", 0.1667, 0.8333, 0.5294], ["N", 0.0, 0.0, 0.5294], ["N", 0.1667, 0.3333, 0.5294], ["N", 0.3333, 0.6667, 0.5294], ["N", 0.3333, 0.1667, 0.5294], ["N", 0.5, 0.5, 0.5294], ["N", 0.6667, 0.8333, 0.5294], ["N", 0.5, 0.0, 0.5294], ["N", 0.6667, 0.3333, 0.5294], ["N", 0.8333, 0.6667, 0.5294], ["N", 0.8333, 0.1667, 0.5294], ["Ga", 0.0, 0.5, 0.4877], ["Ga", 0.1667, 0.8333, 0.4877], ["Ga", 0.0, 0.0, 0.4877], ["Ga", 0.1667, 0.3333, 0.4877], ["Ga", 0.3333, 0.6667, 0.4877], ["Ga", 0.3333, 0.1667, 0.4877], ["Ga", 0.5, 0.5, 0.4877], ["Ga", 0.6667, 0.8333, 0.4877], ["Ga", 0.5, 0.0, 0.4877], ["Ga", 0.6667, 0.3333, 0.4877], ["Ga", 0.8333, 0.6667, 0.4877], ["Ga", 0.8333, 0.1667, 0.4877], ["N", 0.1667, 0.6667, 0.474], ["N", 0.3333, 1.0, 0.474], ["N", 0.1667, 0.1667, 0.474], ["N", 0.3333, 0.5, 0.474], ["N", 0.5, 0.8333, 0.474], ["N", 0.5, 0.3333, 0.474], ["N", 0.6667, 0.6667, 0.474], ["N", 0.8333, 1.0, 0.474], ["N", 0.6667, 0.1667, 0.474], ["N", 0.8333, 0.5, 0.474], ["N", 0.0, 0.8333, 0.474], ["N", 1.0, 0.3333, 0.474], ["Ga", 0.1667, 0.6667, 0.4323], ["Ga", 0.3333, 1.0, 0.4323], ["Ga", 0.1667, 0.1667, 0.4323], ["Ga", 0.3333, 0.5, 0.4323], ["Ga", 0.5, 0.8333, 0.4323], ["Ga", 0.5, 0.3333, 0.4323], ["Ga", 0.6667, 0.6667, 0.4323], ["Ga", 0.8333, 1.0, 0.4323], ["Ga", 0.6667, 0.1667, 0.4323], ["Ga", 0.8333, 0.5, 0.4323], ["Ga", 0.0, 0.8333, 0.4323], ["Ga", 1.0, 0.3333, 0.4323], ["N", 0.0, 0.5, 0.4186], ["N", 0.1667, 0.8333, 0.4186], ["N", 0.0, 0.0, 0.4186], ["N", 0.1667, 0.3333, 0.4186], ["N", 0.3333, 0.6667, 0.4186], ["N", 0.3333, 0.1667, 0.4186], ["N", 0.5, 0.5, 0.4186], ["N", 0.6667, 0.8333, 0.4186], ["N", 0.5, 0.0, 0.4186], ["N", 0.6667, 0.3333, 0.4186], ["N", 0.8333, 0.6667, 0.4186], ["N", 0.8333, 0.1667, 0.4186], ["Ga", 0.0, 0.5, 0.3769], ["Ga", 0.1667, 0.8333, 0.3769], ["Ga", 0.0, 0.0, 0.3769], ["Ga", 0.1667, 0.3333, 0.3769], ["Ga", 0.3333, 0.6667, 0.3769], ["Ga", 0.3333, 0.1667, 0.3769], ["Ga", 0.5, 0.5, 0.3769], ["Ga", 0.6667, 0.8333, 0.3769], ["Ga", 0.5, 0.0, 0.3769], ["Ga", 0.6667, 0.3333, 0.3769], ["Ga", 0.8333, 0.6667, 0.3769], ["Ga", 0.8333, 0.1667, 0.3769], ["N", 0.1667, 0.6667, 0.3632], ["N", 0.3333, 1.0, 0.3632], ["N", 0.1667, 0.1667, 0.3632], ["N", 0.3333, 0.5, 0.3632], ["N", 0.5, 0.8333, 0.3632], ["N", 0.5, 0.3333, 0.3632], ["N", 0.6667, 0.6667, 0.3632], ["N", 0.8333, 1.0, 0.3632], ["N", 0.6667, 0.1667, 0.3632], ["N", 0.8333, 0.5, 0.3632], ["N", 0.0, 0.8333, 0.3632], ["N", 1.0, 0.3333, 0.3632], ["H", 0.3333, 1.0, 0.3415], ["H", 0.1667, 0.1667, 0.3415], ["H", 0.3333, 0.5, 0.3415], ["H", 0.5, 0.8333, 0.3415], ["H", 0.6667, 0.6667, 0.3415], ["H", 0.6667, 0.1667, 0.3415], ["H", 0.8333, 0.5, 0.3415], ["H", 0.0, 0.8333, 0.3415], ["H", 1.0, 0.3333, 0.3415], ["Ga", 0.9977, 0.4995, 0.9984], ["Ga", 0.1666, 0.836, 0.9997], ["Ga", 0.0011, 0.0024, 0.0001], ["Ga", 0.1651, 0.3367, 1.0], ["Ga", 0.3274, 0.6658, 0.9978], ["Ga", 0.3331, 0.1678, 0.0006], ["Ga", 0.4949, 0.5022, 0.9998], ["Ga", 0.6662, 0.8348, 0.0065], ["Ga", 0.5002, 0.0062, 0.999], ["Ga", 0.6662, 0.3414, 0.9998], ["Ga", 0.8408, 0.6718, 0.0024], ["Ga", 0.8308, 0.1721, 0.9993], ["N", 0.1644, 0.6677, 0.0132], ["N", 0.3334, 0.0007, 0.0141], ["N", 0.1659, 0.1703, 0.0138], ["N", 0.3313, 0.5035, 0.0136], ["N", 0.4974, 0.8348, 0.012], ["N", 0.4981, 0.3378, 0.0136], ["N", 0.6671, 0.6677, 0.0139], ["N", 0.8326, 0.004, 0.0131], ["N", 0.6649, 0.1721, 0.0136], ["N", 0.8347, 0.502, 0.0142], ["N", 0.0036, 0.8394, 0.0148], ["N", 0.9986, 0.3346, 0.0137], ["Ga", 0.166, 0.6665, 0.0547], ["Ga", 0.3331, 0.9999, 0.0553], ["Ga", 0.167, 0.1677, 0.0552], ["Ga", 0.3329, 0.5004, 0.0551], ["Ga", 0.4973, 0.8333, 0.0554], ["Ga", 0.5, 0.3336, 0.0552], ["Ga", 0.6664, 0.665, 0.0562], ["Ga", 0.8354, 0.0026, 0.0558], ["Ga", 0.6666, 0.1675, 0.055], ["Ga", 0.8341, 0.4992, 0.0555], ["Ga", 0.0016, 0.8346, 0.0559], ["Ga", 0.0003, 0.3342, 0.0551], ["N", 0.0, 0.5, 0.069], ["N", 0.1667, 0.8333, 0.069], ["N", 0.0, 0.0, 0.069], ["N", 0.1667, 0.3333, 0.069], ["N", 0.3333, 0.6667, 0.069], ["N", 0.3333, 0.1667, 0.069], ["N", 0.5, 0.5, 0.069], ["N", 0.6667, 0.8333, 0.069], ["N", 0.5, 0.0, 0.069], ["N", 0.6667, 0.3333, 0.069], ["N", 0.8333, 0.6667, 0.069], ["N", 0.8333, 0.1667, 0.069], ["Ga", 0.0, 0.5, 0.1108], ["Ga", 0.1667, 0.8333, 0.1108], ["Ga", 0.0, 0.0, 0.1108], ["Ga", 0.1667, 0.3333, 0.1108], ["Ga", 0.3333, 0.6667, 0.1108], ["Ga", 0.3333, 0.1667, 0.1108], ["Ga", 0.5, 0.5, 0.1108], ["Ga", 0.6667, 0.8333, 0.1108], ["Ga", 0.5, 0.0, 0.1108], ["Ga", 0.6667, 0.3333, 0.1108], ["Ga", 0.8333, 0.6667, 0.1108], ["Ga", 0.8333, 0.1667, 0.1108], ["N", 0.1667, 0.6667, 0.1244], ["N", 0.3333, 1.0, 0.1244], ["N", 0.1667, 0.1667, 0.1244], ["N", 0.3333, 0.5, 0.1244], ["N", 0.5, 0.8333, 0.1244], ["N", 0.5, 0.3333, 0.1244], ["N", 0.6667, 0.6667, 0.1244], ["N", 0.8333, 1.0, 0.1244], ["N", 0.6667, 0.1667, 0.1244], ["N", 0.8333, 0.5, 0.1244], ["N", 0.0, 0.8333, 0.1244], ["N", 1.0, 0.3333, 0.1244], ["Ga", 0.1667, 0.6667, 0.1662], ["Ga", 0.3333, 1.0, 0.1662], ["Ga", 0.1667, 0.1667, 0.1662], ["Ga", 0.3333, 0.5, 0.1662], ["Ga", 0.5, 0.8333, 0.1662], ["Ga", 0.5, 0.3333, 0.1662], ["Ga", 0.6667, 0.6667, 0.1662], ["Ga", 0.8333, 1.0, 0.1662], ["Ga", 0.6667, 0.1667, 0.1662], ["Ga", 0.8333, 0.5, 0.1662], ["Ga", 0.0, 0.8333, 0.1662], ["Ga", 1.0, 0.3333, 0.1662], ["N", 0.0, 0.5, 0.1798], ["N", 0.1667, 0.8333, 0.1798], ["N", 0.0, 0.0, 0.1798], ["N", 0.1667, 0.3333, 0.1798], ["N", 0.3333, 0.6667, 0.1798], ["N", 0.3333, 0.1667, 0.1798], ["N", 0.5, 0.5, 0.1798], ["N", 0.6667, 0.8333, 0.1798], ["N", 0.5, 0.0, 0.1798], ["N", 0.6667, 0.3333, 0.1798], ["N", 0.8333, 0.6667, 0.1798], ["N", 0.8333, 0.1667, 0.1798], ["Ga", 0.0, 0.5, 0.2216], ["Ga", 0.1667, 0.8333, 0.2216], ["Ga", 0.0, 0.0, 0.2216], ["Ga", 0.1667, 0.3333, 0.2216], ["Ga", 0.3333, 0.6667, 0.2216], ["Ga", 0.3333, 0.1667, 0.2216], ["Ga", 0.5, 0.5, 0.2216], ["Ga", 0.6667, 0.8333, 0.2216], ["Ga", 0.5, 0.0, 0.2216], ["Ga", 0.6667, 0.3333, 0.2216], ["Ga", 0.8333, 0.6667, 0.2216], ["Ga", 0.8333, 0.1667, 0.2216], ["N", 0.1667, 0.6667, 0.2352], ["N", 0.3333, 1.0, 0.2352], ["N", 0.1667, 0.1667, 0.2352], ["N", 0.3333, 0.5, 0.2352], ["N", 0.5, 0.8333, 0.2352], ["N", 0.5, 0.3333, 0.2352], ["N", 0.6667, 0.6667, 0.2352], ["N", 0.8333, 1.0, 0.2352], ["N", 0.6667, 0.1667, 0.2352], ["N", 0.8333, 0.5, 0.2352], ["N", 0.0, 0.8333, 0.2352], ["N", 1.0, 0.3333, 0.2352], ["H", 0.3333, 1.0, 0.257], ["H", 0.1667, 0.1667, 0.257], ["H", 0.3333, 0.5, 0.257], ["H", 0.5, 0.8333, 0.257], ["H", 0.6667, 0.6667, 0.257], ["H", 0.6667, 0.1667, 0.257], ["H", 0.8333, 0.5, 0.257], ["H", 0.0, 0.8333, 0.257], ["H", 1.0, 0.3333, 0.257], ["O", 0.2703, 0.6329, 0.8545], ["O", 0.0119, 0.5009, 0.6412], ["Sc", 0.7527, 0.26, 0.8665], ["O", 0.0269, 0.7193, 0.8506], ["N", 0.8454, 0.6602, 0.638], ["Sc", 0.4318, 0.0863, 0.8315], ["Sc", 0.569, 0.8535, 0.7188], ["O", 0.1492, 0.4956, 0.9119], ["O", 0.1671, 0.9985, 0.691], ["O", 0.5002, 0.3239, 0.8056], ["Sc", 0.956, 0.8344, 0.9349], ["O", 0.674, 0.5111, 0.685], ["O", 0.2142, 0.3455, 0.7441], ["O", 0.7656, 0.7579, 0.9177], ["Sc", 0.6754, 0.1683, 0.6651], ["Sc", 0.4785, 0.3073, 0.8899], ["Sc", 0.419, 0.6344, 0.8302], ["Sc", 0.5005, 0.3293, 0.6653], ["O", 0.8198, 0.1884, 0.9608], ["O", 0.0068, 0.0008, 0.6385], ["O", 0.1633, 0.3298, 0.6374], ["O", 0.7708, 0.668, 0.8558], ["O", 0.2068, 0.8517, 0.7442], ["O", 0.3487, 0.1874, 0.8564], ["O", 0.3499, 0.8535, 0.6859], ["O", 0.049, 0.97, 0.8626], ["Sc", 0.8433, 0.5017, 0.6645], ["O", 0.1966, 0.5036, 0.6857], ["Sc", 0.6582, 0.9354, 0.8229], ["O", 0.361, 0.6477, 0.7477], ["Sc", 0.1682, 0.7734, 0.8198], ["O", 0.3104, 0.9041, 0.8527], ["Sc", 0.6818, 0.6684, 0.6559], ["O", 0.3559, 0.488, 0.7969], ["Sc", 0.3513, 0.0054, 0.6556], ["N", 0.6843, 0.8413, 0.6392], ["Sc", 0.3604, 0.495, 0.7157], ["O", 0.6654, 0.3682, 0.9605], ["O", 0.4957, 0.1567, 0.6861], ["Sc", 0.1551, 0.1482, 0.7212], ["O", 0.3273, 0.9522, 0.798], ["Sc", 0.3356, 0.0053, 0.937], ["O", 0.2897, 0.832, 0.9091], ["Sc", 0.8615, 0.8287, 0.7716], ["Sc", 0.3318, 0.5012, 0.6544], ["Sc", 0.6591, 0.2057, 0.9396], ["O", 0.4521, 0.6574, 0.904], ["Sc", 0.1954, 0.0072, 0.7739], ["O", 0.84, 0.8163, 0.6864], ["O", 0.5158, 0.6742, 0.6918], ["Sc", 0.8698, 0.5727, 0.8751], ["O", 0.1648, 0.3356, 0.9599], ["O", 0.6318, 0.4971, 0.9028], ["Sc", 0.3473, 0.8162, 0.7677], ["Sc", 0.1213, 0.4478, 0.8704], ["O", 0.6737, 0.3802, 0.8585], ["O", 0.5014, 0.7905, 0.7991], ["O", 0.5044, 0.4971, 0.638], ["O", 0.0014, 0.9997, 0.9611], ["Sc", 0.5116, 0.8419, 0.6564], ["O", 0.0159, 0.6848, 0.6865], ["N", 0.3366, 0.6719, 0.6387], ["O", 0.0344, 0.1901, 0.91], ["O", 0.2294, 0.1794, 0.795], ["Sc", 0.2164, 0.4934, 0.7712], ["Sc", 0.143, 0.659, 0.937], ["Sc", 0.147, 0.1616, 0.8805], ["Sc", 0.0376, 0.8143, 0.7201], ["O", 0.8038, 0.2717, 0.9077], ["O", 0.1666, 0.3111, 0.8522], ["N", 0.3227, 0.1462, 0.7419], ["O", 0.1743, 0.8327, 0.638], ["O", 0.8473, 0.1675, 0.6415], ["O", 0.3168, 0.149, 0.9619], ["Sc", 0.6754, 0.5511, 0.9429], ["Sc", 0.3987, 0.7814, 0.8827], ["O", 0.8515, 0.6814, 0.9637], ["O", 0.6962, 0.6537, 0.7964], ["O", 0.4988, 0.5271, 0.9605], ["O", 0.3059, 0.6477, 0.9588], ["O", 0.8639, 0.6953, 0.7424], ["Sc", 0.6944, 0.6379, 0.7182], ["Sc", 0.0073, 0.3331, 0.6677], ["O", 0.1617, 0.0054, 0.9138], ["N", 0.5161, 0.5036, 0.7418], ["O", 0.686, 0.8053, 0.7459], ["O", 0.9393, 0.4302, 0.8607], ["Sc", 0.3956, 0.3186, 0.7655], ["O", 0.0017, 0.4908, 0.9592], ["Sc", 0.1673, 0.1682, 0.9409], ["O", 0.8281, 0.932, 0.8117], ["Sc", 0.0022, 0.8253, 0.6577], ["O", 0.4991, 0.1609, 0.9104], ["O", 0.3312, 0.3405, 0.6857], ["O", 0.0305, 0.8401, 0.7992], ["Sc", 0.5432, 0.6487, 0.7713], ["O", 0.0253, 0.1646, 0.6873], ["O", 0.5036, 0.0288, 0.96], ["Sc", 0.1501, 0.8679, 0.8818], ["Sc", 0.9791, 0.313, 0.9339], ["Sc", 0.9215, 0.8409, 0.8345], ["O", 0.6234, 0.0939, 0.8386], ["O", 0.1933, 0.6432, 0.7925], ["Sc", 0.6307, 0.672, 0.8858], ["O", 0.9987, 0.6965, 0.9077], ["O", 0.029, 0.9769, 0.7466], ["O", 0.6736, 0.3353, 0.6408], ["O", 0.3162, 0.3122, 0.9095], ["Sc", 0.1881, 0.6739, 0.6662], ["Sc", 0.3187, 0.3085, 0.8266], ["Sc", 0.3348, 0.5109, 0.934], ["O", 0.6708, 0.9886, 0.6878], ["Sc", 0.3739, 0.0193, 0.7183], ["O", 0.4829, 0.5057, 0.8478], ["Sc", 0.6374, 0.5001, 0.8261], ["Sc", 0.8391, 0.991, 0.6656], ["N", 0.3436, 0.1767, 0.6393], ["Sc", 0.1748, 0.1689, 0.6581], ["O", 0.4913, 0.9523, 0.741], ["O", 0.8442, 0.3349, 0.6846], ["O", 0.5698, 0.8017, 0.8559], ["O", 0.1675, 0.8317, 0.9601], ["N", 0.5218, 0.0141, 0.6382]]}, "structure_after_r2scan": {"lattice_angstrom": [[9.567, 5.524, 0.0], [-9.567, 5.524, 0.0], [0.0, 0.0, 46.883]], "sites_fractional": [["Ga", 0.0035, 0.4999, 0.6005], ["Ga", 0.1702, 0.8318, 0.5974], ["Ga", 0.0012, 0.9984, 0.5975], ["Ga", 0.1661, 0.3306, 0.5968], ["Ga", 0.3366, 0.6691, 0.5986], ["Ga", 0.3377, 0.1673, 0.5993], ["Ga", 0.504, 0.4982, 0.5972], ["Ga", 0.6708, 0.8338, 0.5991], ["Ga", 0.5064, 0.0013, 0.5983], ["Ga", 0.6698, 0.3321, 0.6001], ["Ga", 0.8362, 0.6634, 0.5983], ["Ga", 0.8356, 0.1648, 0.6005], ["N", 0.1669, 0.664, 0.5848], ["N", 0.3364, 0.9997, 0.5847], ["N", 0.1688, 0.1652, 0.5847], ["N", 0.3353, 0.4983, 0.5851], ["N", 0.504, 0.8333, 0.5842], ["N", 0.505, 0.3325, 0.5849], ["N", 0.6695, 0.6658, 0.5845], ["N", 0.837, 0.002, 0.585], ["N", 0.6736, 0.1695, 0.5853], ["N", 0.8366, 0.4962, 0.5854], ["N", 0.0032, 0.8332, 0.5846], ["N", 0.0, 0.3326, 0.5857], ["Ga", 0.1663, 0.6658, 0.5433], ["Ga", 0.334, 0.0001, 0.5433], ["Ga", 0.1672, 0.1663, 0.5431], ["Ga", 0.3339, 0.5003, 0.5432], ["Ga", 0.5007, 0.8335, 0.5432], ["Ga", 0.5011, 0.333, 0.5433], ["Ga", 0.6672, 0.6671, 0.5432], ["Ga", 0.8334, 0.0006, 0.5434], ["Ga", 0.668, 0.1675, 0.5437], ["Ga", 0.8337, 0.499, 0.5437], ["Ga", 0.0003, 0.8333, 0.5431], ["Ga", 0.999, 0.3332, 0.5437], ["N", 0.0, 0.5, 0.5294], ["N", 0.1667, 0.8333, 0.5294], ["N", 0.0, 0.0, 0.5294], ["N", 0.1667, 0.3333, 0.5294], ["N", 0.3333, 0.6667, 0.5294], ["N", 0.3333, 0.1667, 0.5294], ["N", 0.5, 0.5, 0.5294], ["N", 0.6667, 0.8333, 0.5294], ["N", 0.5, 0.0, 0.5294], ["N", 0.6667, 0.3333, 0.5294], ["N", 0.8333, 0.6667, 0.5294], ["N", 0.8333, 0.1667, 0.5294], ["Ga", 0.0, 0.5, 0.4877], ["Ga", 0.1667, 0.8333, 0.4877], ["Ga", 0.0, 0.0, 0.4877], ["Ga", 0.1667, 0.3333, 0.4877], ["Ga", 0.3333, 0.6667, 0.4877], ["Ga", 0.3333, 0.1667, 0.4877], ["Ga", 0.5, 0.5, 0.4877], ["Ga", 0.6667, 0.8333, 0.4877], ["Ga", 0.5, 0.0, 0.4877], ["Ga", 0.6667, 0.3333, 0.4877], ["Ga", 0.8333, 0.6667, 0.4877], ["Ga", 0.8333, 0.1667, 0.4877], ["N", 0.1667, 0.6667, 0.474], ["N", 0.3333, 1.0, 0.474], ["N", 0.1667, 0.1667, 0.474], ["N", 0.3333, 0.5, 0.474], ["N", 0.5, 0.8333, 0.474], ["N", 0.5, 0.3333, 0.474], ["N", 0.6667, 0.6667, 0.474], ["N", 0.8333, 1.0, 0.474], ["N", 0.6667, 0.1667, 0.474], ["N", 0.8333, 0.5, 0.474], ["N", 0.0, 0.8333, 0.474], ["N", 1.0, 0.3333, 0.474], ["Ga", 0.1667, 0.6667, 0.4323], ["Ga", 0.3333, 1.0, 0.4323], ["Ga", 0.1667, 0.1667, 0.4323], ["Ga", 0.3333, 0.5, 0.4323], ["Ga", 0.5, 0.8333, 0.4323], ["Ga", 0.5, 0.3333, 0.4323], ["Ga", 0.6667, 0.6667, 0.4323], ["Ga", 0.8333, 1.0, 0.4323], ["Ga", 0.6667, 0.1667, 0.4323], ["Ga", 0.8333, 0.5, 0.4323], ["Ga", 0.0, 0.8333, 0.4323], ["Ga", 1.0, 0.3333, 0.4323], ["N", 0.0, 0.5, 0.4186], ["N", 0.1667, 0.8333, 0.4186], ["N", 0.0, 0.0, 0.4186], ["N", 0.1667, 0.3333, 0.4186], ["N", 0.3333, 0.6667, 0.4186], ["N", 0.3333, 0.1667, 0.4186], ["N", 0.5, 0.5, 0.4186], ["N", 0.6667, 0.8333, 0.4186], ["N", 0.5, 0.0, 0.4186], ["N", 0.6667, 0.3333, 0.4186], ["N", 0.8333, 0.6667, 0.4186], ["N", 0.8333, 0.1667, 0.4186], ["Ga", 0.0, 0.5, 0.3769], ["Ga", 0.1667, 0.8333, 0.3769], ["Ga", 0.0, 0.0, 0.3769], ["Ga", 0.1667, 0.3333, 0.3769], ["Ga", 0.3333, 0.6667, 0.3769], ["Ga", 0.3333, 0.1667, 0.3769], ["Ga", 0.5, 0.5, 0.3769], ["Ga", 0.6667, 0.8333, 0.3769], ["Ga", 0.5, 0.0, 0.3769], ["Ga", 0.6667, 0.3333, 0.3769], ["Ga", 0.8333, 0.6667, 0.3769], ["Ga", 0.8333, 0.1667, 0.3769], ["N", 0.1667, 0.6667, 0.3632], ["N", 0.3333, 1.0, 0.3632], ["N", 0.1667, 0.1667, 0.3632], ["N", 0.3333, 0.5, 0.3632], ["N", 0.5, 0.8333, 0.3632], ["N", 0.5, 0.3333, 0.3632], ["N", 0.6667, 0.6667, 0.3632], ["N", 0.8333, 1.0, 0.3632], ["N", 0.6667, 0.1667, 0.3632], ["N", 0.8333, 0.5, 0.3632], ["N", 0.0, 0.8333, 0.3632], ["N", 1.0, 0.3333, 0.3632], ["H", 0.3333, 1.0, 0.3415], ["H", 0.1667, 0.1667, 0.3415], ["H", 0.3333, 0.5, 0.3415], ["H", 0.5, 0.8333, 0.3415], ["H", 0.6667, 0.6667, 0.3415], ["H", 0.6667, 0.1667, 0.3415], ["H", 0.8333, 0.5, 0.3415], ["H", 0.0, 0.8333, 0.3415], ["H", 1.0, 0.3333, 0.3415], ["Ga", 0.9949, 0.4968, 0.9983], ["Ga", 0.1634, 0.833, 0.9993], ["Ga", 0.998, 0.9994, 0.9998], ["Ga", 0.162, 0.3338, 0.9998], ["Ga", 0.3245, 0.663, 0.9976], ["Ga", 0.3302, 0.1645, 0.0002], ["Ga", 0.4916, 0.4993, 0.9997], ["Ga", 0.6639, 0.8328, 0.0065], ["Ga", 0.4972, 0.0032, 0.999], ["Ga", 0.6636, 0.339, 0.9996], ["Ga", 0.8374, 0.669, 0.0023], ["Ga", 0.8278, 0.1692, 0.9993], ["N", 0.1617, 0.6652, 0.013], ["N", 0.3304, 0.9979, 0.0139], ["N", 0.1634, 0.1676, 0.0136], ["N", 0.3284, 0.5009, 0.0135], ["N", 0.4947, 0.832, 0.0121], ["N", 0.4954, 0.3349, 0.0134], ["N", 0.6638, 0.665, 0.0138], ["N", 0.8306, 0.0019, 0.0132], ["N", 0.6621, 0.1696, 0.0135], ["N", 0.832, 0.4995, 0.0141], ["N", 0.0008, 0.8367, 0.0146], ["N", 0.996, 0.332, 0.0136], ["Ga", 0.1655, 0.6662, 0.0546], ["Ga", 0.3326, 0.9995, 0.0551], ["Ga", 0.1668, 0.1674, 0.0551], ["Ga", 0.3323, 0.5, 0.055], ["Ga", 0.4968, 0.8331, 0.0553], ["Ga", 0.4995, 0.3332, 0.0551], ["Ga", 0.6662, 0.6647, 0.0561], ["Ga", 0.8351, 0.0024, 0.0557], ["Ga", 0.6661, 0.1675, 0.0549], ["Ga", 0.8338, 0.499, 0.0554], ["Ga", 0.0014, 0.8344, 0.0557], ["Ga", 1.0, 0.3339, 0.055], ["N", 0.0, 0.5, 0.069], ["N", 0.1667, 0.8333, 0.069], ["N", 0.0, 0.0, 0.069], ["N", 0.1667, 0.3333, 0.069], ["N", 0.3333, 0.6667, 0.069], ["N", 0.3333, 0.1667, 0.069], ["N", 0.5, 0.5, 0.069], ["N", 0.6667, 0.8333, 0.069], ["N", 0.5, 0.0, 0.069], ["N", 0.6667, 0.3333, 0.069], ["N", 0.8333, 0.6667, 0.069], ["N", 0.8333, 0.1667, 0.069], ["Ga", 0.0, 0.5, 0.1108], ["Ga", 0.1667, 0.8333, 0.1108], ["Ga", 0.0, 0.0, 0.1108], ["Ga", 0.1667, 0.3333, 0.1108], ["Ga", 0.3333, 0.6667, 0.1108], ["Ga", 0.3333, 0.1667, 0.1108], ["Ga", 0.5, 0.5, 0.1108], ["Ga", 0.6667, 0.8333, 0.1108], ["Ga", 0.5, 0.0, 0.1108], ["Ga", 0.6667, 0.3333, 0.1108], ["Ga", 0.8333, 0.6667, 0.1108], ["Ga", 0.8333, 0.1667, 0.1108], ["N", 0.1667, 0.6667, 0.1244], ["N", 0.3333, 1.0, 0.1244], ["N", 0.1667, 0.1667, 0.1244], ["N", 0.3333, 0.5, 0.1244], ["N", 0.5, 0.8333, 0.1244], ["N", 0.5, 0.3333, 0.1244], ["N", 0.6667, 0.6667, 0.1244], ["N", 0.8333, 1.0, 0.1244], ["N", 0.6667, 0.1667, 0.1244], ["N", 0.8333, 0.5, 0.1244], ["N", 0.0, 0.8333, 0.1244], ["N", 1.0, 0.3333, 0.1244], ["Ga", 0.1667, 0.6667, 0.1662], ["Ga", 0.3333, 1.0, 0.1662], ["Ga", 0.1667, 0.1667, 0.1662], ["Ga", 0.3333, 0.5, 0.1662], ["Ga", 0.5, 0.8333, 0.1662], ["Ga", 0.5, 0.3333, 0.1662], ["Ga", 0.6667, 0.6667, 0.1662], ["Ga", 0.8333, 1.0, 0.1662], ["Ga", 0.6667, 0.1667, 0.1662], ["Ga", 0.8333, 0.5, 0.1662], ["Ga", 0.0, 0.8333, 0.1662], ["Ga", 1.0, 0.3333, 0.1662], ["N", 0.0, 0.5, 0.1798], ["N", 0.1667, 0.8333, 0.1798], ["N", 0.0, 0.0, 0.1798], ["N", 0.1667, 0.3333, 0.1798], ["N", 0.3333, 0.6667, 0.1798], ["N", 0.3333, 0.1667, 0.1798], ["N", 0.5, 0.5, 0.1798], ["N", 0.6667, 0.8333, 0.1798], ["N", 0.5, 0.0, 0.1798], ["N", 0.6667, 0.3333, 0.1798], ["N", 0.8333, 0.6667, 0.1798], ["N", 0.8333, 0.1667, 0.1798], ["Ga", 0.0, 0.5, 0.2216], ["Ga", 0.1667, 0.8333, 0.2216], ["Ga", 0.0, 0.0, 0.2216], ["Ga", 0.1667, 0.3333, 0.2216], ["Ga", 0.3333, 0.6667, 0.2216], ["Ga", 0.3333, 0.1667, 0.2216], ["Ga", 0.5, 0.5, 0.2216], ["Ga", 0.6667, 0.8333, 0.2216], ["Ga", 0.5, 0.0, 0.2216], ["Ga", 0.6667, 0.3333, 0.2216], ["Ga", 0.8333, 0.6667, 0.2216], ["Ga", 0.8333, 0.1667, 0.2216], ["N", 0.1667, 0.6667, 0.2352], ["N", 0.3333, 1.0, 0.2352], ["N", 0.1667, 0.1667, 0.2352], ["N", 0.3333, 0.5, 0.2352], ["N", 0.5, 0.8333, 0.2352], ["N", 0.5, 0.3333, 0.2352], ["N", 0.6667, 0.6667, 0.2352], ["N", 0.8333, 1.0, 0.2352], ["N", 0.6667, 0.1667, 0.2352], ["N", 0.8333, 0.5, 0.2352], ["N", 0.0, 0.8333, 0.2352], ["N", 1.0, 0.3333, 0.2352], ["H", 0.3333, 1.0, 0.257], ["H", 0.1667, 0.1667, 0.257], ["H", 0.3333, 0.5, 0.257], ["H", 0.5, 0.8333, 0.257], ["H", 0.6667, 0.6667, 0.257], ["H", 0.6667, 0.1667, 0.257], ["H", 0.8333, 0.5, 0.257], ["H", 0.0, 0.8333, 0.257], ["H", 1.0, 0.3333, 0.257], ["O", 0.258, 0.6199, 0.8545], ["O", 0.0099, 0.498, 0.6411], ["Sc", 0.7409, 0.2507, 0.867], ["O", 0.017, 0.7089, 0.8505], ["N", 0.8418, 0.6563, 0.638], ["Sc", 0.4217, 0.0762, 0.8318], ["Sc", 0.5629, 0.8473, 0.7188], ["O", 0.1414, 0.4897, 0.912], ["O", 0.1627, 0.995, 0.6913], ["O", 0.4904, 0.3156, 0.8061], ["Sc", 0.9494, 0.8273, 0.9349], ["O", 0.6714, 0.5062, 0.6853], ["O", 0.2046, 0.3386, 0.7441], ["O", 0.7603, 0.75, 0.9172], ["Sc", 0.6729, 0.1646, 0.6654], ["Sc", 0.4697, 0.2981, 0.8901], ["Sc", 0.4077, 0.6245, 0.8301], ["Sc", 0.4985, 0.3253, 0.6657], ["O", 0.8136, 0.1806, 0.9608], ["O", 0.0051, 0.9979, 0.6383], ["O", 0.1614, 0.3251, 0.6372], ["O", 0.7614, 0.6584, 0.8558], ["O", 0.2015, 0.8486, 0.7437], ["O", 0.3385, 0.1779, 0.8568], ["O", 0.3497, 0.8491, 0.6857], ["O", 0.0411, 0.9599, 0.8625], ["Sc", 0.841, 0.4985, 0.6651], ["O", 0.1943, 0.4999, 0.6853], ["Sc", 0.6469, 0.9263, 0.8235], ["O", 0.3531, 0.641, 0.7477], ["Sc", 0.1581, 0.7641, 0.8195], ["O", 0.3004, 0.8935, 0.8526], ["Sc", 0.6788, 0.6654, 0.6564], ["O", 0.3452, 0.4793, 0.7967], ["Sc", 0.3486, 0.0011, 0.6558], ["N", 0.6821, 0.8379, 0.639], ["Sc", 0.3516, 0.4881, 0.7157], ["O", 0.6608, 0.3617, 0.9602], ["O", 0.4926, 0.1518, 0.6861], ["Sc", 0.1441, 0.1431, 0.7218], ["O", 0.3183, 0.9441, 0.798], ["Sc", 0.3286, 0.9976, 0.9368], ["O", 0.281, 0.8239, 0.909], ["Sc", 0.8523, 0.8199, 0.7715], ["Sc", 0.3295, 0.4955, 0.6543], ["Sc", 0.6525, 0.197, 0.9397], ["O", 0.4426, 0.6475, 0.904], ["Sc", 0.1863, 0.9998, 0.7741], ["O", 0.8392, 0.8139, 0.686], ["O", 0.5154, 0.6674, 0.6926], ["Sc", 0.862, 0.5644, 0.8752], ["O", 0.1587, 0.3294, 0.9598], ["O", 0.6197, 0.4893, 0.9029], ["Sc", 0.3397, 0.8106, 0.7675], ["Sc", 0.1098, 0.4353, 0.8708], ["O", 0.6626, 0.3706, 0.8591], ["O", 0.4919, 0.7829, 0.7994], ["O", 0.5033, 0.4938, 0.6379], ["O", 0.9959, 0.9944, 0.9609], ["Sc", 0.5092, 0.839, 0.6563], ["O", 0.014, 0.6818, 0.6862], ["N", 0.335, 0.6674, 0.6386], ["O", 0.0275, 0.1854, 0.9098], ["O", 0.22, 0.1713, 0.7952], ["Sc", 0.206, 0.4863, 0.7709], ["Sc", 0.1359, 0.6521, 0.9369], ["Sc", 0.1383, 0.1513, 0.8806], ["Sc", 0.0309, 0.8101, 0.7198], ["O", 0.7968, 0.264, 0.908], ["O", 0.1552, 0.2999, 0.8523], ["N", 0.3157, 0.1419, 0.742], ["O", 0.1722, 0.8297, 0.6379], ["O", 0.8448, 0.1646, 0.6413], ["O", 0.3116, 0.1431, 0.9616], ["Sc", 0.669, 0.5432, 0.9428], ["Sc", 0.3869, 0.769, 0.8824], ["O", 0.8442, 0.6758, 0.9636], ["O", 0.6863, 0.6435, 0.7964], ["O", 0.4927, 0.5201, 0.9603], ["O", 0.3001, 0.6424, 0.9588], ["O", 0.8567, 0.6902, 0.7421], ["Sc", 0.6839, 0.6294, 0.7184], ["Sc", 0.0047, 0.3293, 0.6675], ["O", 0.1547, 0.999, 0.9136], ["N", 0.5075, 0.4964, 0.7421], ["O", 0.6778, 0.7978, 0.7461], ["O", 0.9282, 0.4199, 0.8608], ["Sc", 0.3868, 0.3127, 0.7664], ["O", 0.9952, 0.4848, 0.9593], ["Sc", 0.1618, 0.1622, 0.9408], ["O", 0.8163, 0.9218, 0.8124], ["Sc", 0.9993, 0.8223, 0.6574], ["O", 0.4932, 0.1518, 0.9102], ["O", 0.3281, 0.3368, 0.6855], ["O", 0.0209, 0.831, 0.7991], ["Sc", 0.5339, 0.6421, 0.7717], ["O", 0.0209, 0.1611, 0.6873], ["O", 0.4966, 0.0213, 0.96], ["Sc", 0.141, 0.8586, 0.8815], ["Sc", 0.9724, 0.3064, 0.934], ["Sc", 0.9114, 0.8314, 0.8344], ["O", 0.6139, 0.0866, 0.8388], ["O", 0.184, 0.6362, 0.7921], ["Sc", 0.6217, 0.6637, 0.8859], ["O", 0.9909, 0.6893, 0.9077], ["O", 0.0206, 0.9704, 0.7468], ["O", 0.672, 0.3319, 0.6409], ["O", 0.3076, 0.3033, 0.9095], ["Sc", 0.1854, 0.6692, 0.6664], ["Sc", 0.3086, 0.2997, 0.827], ["Sc", 0.3278, 0.5042, 0.9342], ["O", 0.6668, 0.9826, 0.6877], ["Sc", 0.3689, 0.0158, 0.7186], ["O", 0.4728, 0.4977, 0.8477], ["Sc", 0.628, 0.4917, 0.8264], ["Sc", 0.8366, 0.9878, 0.6657], ["N", 0.3412, 0.1725, 0.6393], ["Sc", 0.1729, 0.1646, 0.6586], ["O", 0.4852, 0.9463, 0.7412], ["O", 0.8426, 0.3316, 0.6848], ["O", 0.5568, 0.7919, 0.8562], ["O", 0.1596, 0.8258, 0.9598], ["N", 0.5193, 0.0111, 0.6379]]}, "definitions": "The barrier for holes is the channel's valence edge less the insulator's, and that for electrons is the insulator's conduction edge less the channel's. By our own rule, the glass's valence edge passes over one filled level for every 20 anions, which in oxides usually puts it 0.2 to 0.7 eV under the highest, and with nitrogen can put it further. Its conduction edge passes over up to as many empty levels that are spread over fewer than ten atoms.", "run_times": ["r²SCAN and HSE06 on the channel's crystal (4 atoms): 11 s on 16 vCPUs (Intel Xeon).", "melt, quench and vibrations of the glass with PET-MAD, 6 runs (107 atoms): 2,250 to 2,379 s each on 4 vCPUs (AMD EPYC).", "r²SCAN relaxation of the glass in the DFT code, 6 runs (107 atoms): 133 to 619 s each on 16 vCPUs (AMD EPYC, Intel Xeon).", "levels of the glass in the DFT code, once with HSE06 and twice with dielectric-dependent PBE0, 6 runs (107 atoms): 190 to 621 s each on 16 vCPUs (AMD EPYC, Intel Xeon).", "melt and quench of the insulator on the channel with PET-MAD, 10 runs (291 atoms): 1,000 to 2,315 s each on 16 vCPUs (AMD EPYC, Intel Xeon).", "r²SCAN relaxation of the stack in the DFT code, 10 runs (381 atoms): 334 to 837 s each on 16 vCPUs (AMD EPYC, Intel Xeon)."]}